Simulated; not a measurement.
{"material": "ScSi on AlGaN₂(000-1)", "family": "contacts to nitride semiconductors", "design": {"semiconductor": "AlGaN2", "face": "(000-1)", "contact": "ScSi"}, "name": "ScSi on AlGaN₂(000-1)", "semiconductor": "AlGaN2", "semiconductor_face": "(000-1)", "contact": "ScSi", "contact_structure": "CrB type", "contact_space_group": "Cmcm", "spin": "none, so any magnetic order is left out", "terminating_element": null, "segregated_element": null, "method": "Periodic cells of alternating semiconductor and contact, each with two interfaces and its own orientation of the contact, which takes the strain. The learned potential PET-MAD chose each cell's endings and arrangement. Our DFT code then relaxed all but the semiconductor's middle in r²SCAN (PAW, 480 eV). A barrier joins r²SCAN's Fermi level to the bulk's HSE06 band edges through the electrostatic potential in that middle, with spin–orbit coupling in the valence edge. It is the named face's, and the interface energy is the mean of that face's and the opposite one's. The interface energy is against the bulk semiconductor and the strained contact, whose strain energy is the learned potential's, at the chemical potentials given, which are in the middle of any range that is left free, and against the pure element for any added atoms. That with no reservoir has each cell at the potentials that favour it least, of those that the two crystals allow with the difference between the two mixed elements held as given. A relaxation has settled once its forces are under 0.12 eV/Å and the next step promises under 0.03 eV, or once they are under 0.35 eV/Å and two steps have gained under 0.03 eV.", "check_against_measurements": {"summary": "This method failed its comparison with measurements on such contacts. Against published electron barriers of 13 contacts on GaN and AlN, it was 1.16 eV off (root mean square), though studies of n-type and p-type layers differ by more than that among themselves. Within one study, the difference between two contacts was 1.00 eV off, which is worse than the 0.42 eV of predicting none. AlGaN₂, BN, most compounds and interface energies are unchecked. That comparison came before the search was made to favour stoichiometric faces, and a rerun of most of its cases was still worse than predicting none. The calculated gaps of GaN and AlN are 3.15 and 5.61 eV, against a measured 3.43 (Liu et al., MRS Proceedings) and 6.02 (Physical Review B 82, 075208, 2010). So these values are this method's, and aren't known to be a real contact's.", "properties": {}}, "notes": ["across this face the ordered alloy is a stack of pure planes, and each face is tried with only three of its four endings, so which parent compound's layer the contact meets, and a surplus of up to a plane, needn't be a preference", "on this polar face the barrier is rough, as the potential's slope in the semiconductor's middle is followed in a straight line to the face", "every interface is clean and at 0 K; the search lets the outer 3 to 4 Å of each crystal mix, which for a reactive metal can take up most or all of the contact, as that may be only 11 Å thick", "the search is short and can miss the lowest arrangement, and the barriers have no image lowering or band bending", "the k-mesh is shifted to leave out the zone's centre, so states at a band's very edge aren't sampled; a negative barrier means that the Fermi level lies in the band, and its size is rough", "VASP supplied the band edges' small steps from the k-mesh to the true extrema, and the spin–orbit shift", "the two mixed elements' chemical potentials differ as the energies of formation of AlN and GaN do, or as nearly as the contact allows", "in choosing the cells, any more or less N than a stoichiometric face has was priced at whichever end of the semiconductor's range of chemical potentials favours it least", "AlGaN₂ is an ordered crystal, which stands for the alloy with equal parts", "the search could add or remove outer atoms, so the element that meets the contact needn't be the one that usually ends this face"], "caution": "Some of these results are doubtful; see the notes after them.", "electron_barrier_eV": 1.4, "hole_barrier_eV": 2.78, "hse06_band_gap_eV": 4.18, "interface_energy_J_per_m2": -0.74, "interface_energy_with_no_reservoir_J_per_m2": 0.49, "values_are": "means over the cells", "cells_without_a_result": 0, "barrier_standard_error_eV": 0.19, "barrier_standard_error_is": "from the 0.27 eV by which such a contact's cells usually scatter", "chemical_potentials_against_the_elements_eV": {"Al": -2.6, "Ga": -0.65, "N": -0.65, "Sc": -0.89, "Si": -0.89}, "cells": [{"contact_face": "(010)", "contact_strains_percent": [4.3, -1.6], "area_angstrom2": 60.0, "formula": "Al28Ga28N65Sc25Si21", "electron_barrier_eV": 1.57, "hole_barrier_eV": 2.61, "interface_energy_J_per_m2": -0.77, "rough_electron_barrier_at_the_opposite_face_eV": 0.67, "k_mesh": [4, 4, 1], "largest_force_eV_per_angstrom": 0.073, "relaxation_settled": true, "thickest_mixed_layer_angstrom": 1.5, "contact_atoms": 46, "contact_atoms_over_3.6_angstrom_from_the_semiconductors": 22, "structure_from_the_learned_potential": {"lattice_angstrom": [[6.291, 5.448, 0.0], [-7.864, 2.724, 0.0], [1.157, 2.339, 36.091]], "species": ["Sc", "Sc", "Sc", "Sc", "N", "N", "Sc", "Sc", "Sc", "N", "Si", "Si", "Sc", "N", "Sc", "N", "N", "N", "N", "Ga", "Ga", "Ga", "Ga", "N", "N", "N", "N", "N", "N", "Ga", "Ga", "Ga", "Al", "Al", "Al", "Al", "Al", "Al", "Al", "N", "N", "N", "N", "N", "N", "N", "Ga", "Ga", "Ga", "Ga", "Ga", "Ga", "Ga", "N", "N", "N", "N", "N", "N", "N", "Al", "Al", "Al", "Al", "Al", "Al", "Al", "N", "N", "N", "N", "N", "N", "N", "Ga", "Ga", "Ga", "Ga", "Ga", "Ga", "Ga", "N", "N", "N", "N", "N", "N", "N", "Al", "Al", "Al", "Al", "Al", "Al", "Al", "N", "N", "N", "N", "N", "N", "N", "Ga", "Ga", "Ga", "Ga", "Ga", "Ga", "Ga", "N", "N", "N", "N", "N", "N", "N", "Al", "Al", "Al", "Al", "Al", "Al", "Al", "N", "N", "N", "N", "N", "N", "N", "Si", "Si", "Si", "Sc", "Sc", "Sc", "Sc", "N", "N", "Sc", "Sc", "Sc", "Sc", "Si", "Si", "Si", "Si", "Si", "Si", "Si", "Si", "Sc", "Sc", "Sc", "Sc", "Sc", "Sc", "Sc", "Sc", "Si", "Si", "Si", "Si", "Si", "Si", "Si", "Si"], "cartesian_positions_angstrom": [[0.613, 3.821, -13.527], [5.825, 5.834, -13.467], [1.871, 7.272, -13.46], [-3.224, 5.204, -13.462], [1.709, 6.795, -11.514], [0.29, 3.812, -11.37], [-0.143, 5.846, -11.255], [3.115, 5.373, -10.937], [1.792, 2.436, -11.111], [-2.893, 3.851, -9.841], [-3.081, 5.458, -10.535], [-1.722, 8.268, -10.541], [-1.549, 2.836, -11.143], [-1.571, 0.969, -9.958], [-4.619, 2.617, -9.959], [-6.519, 3.508, -9.889], [3.259, 3.457, -9.977], [-1.743, 6.539, -9.944], [-1.58, 2.686, -7.246], [-1.621, 0.902, -7.979], [3.175, 3.618, -7.998], [-6.364, 3.641, -7.911], [-1.574, 6.395, -7.953], [-4.702, 2.733, -7.426], [-0.019, 5.48, -7.258], [1.608, 2.727, -7.289], [3.144, 5.409, -7.278], [6.251, 5.465, -7.266], [-3.128, 5.488, -7.257], [-0.002, 3.636, -7.483], [-3.061, 3.7, -7.876], [1.582, 6.188, -8.141], [-4.713, 2.713, -5.452], [-3.14, 5.463, -5.365], [-1.602, 2.695, -5.326], [0.003, 5.495, -5.34], [-0.014, 0.002, -5.371], [1.618, 2.706, -5.346], [3.141, 5.438, -5.386], [-6.281, 3.617, -4.847], [3.15, 3.631, -4.806], [-3.158, 3.631, -4.84], [-1.574, 6.364, -4.806], [-1.583, 0.896, -4.806], [0.005, 3.63, -4.876], [1.582, 6.369, -4.831], [-6.291, 3.632, -2.846], [3.145, 3.632, -2.846], [-3.145, 3.632, -2.846], [-1.573, 6.356, -2.846], [-1.573, 0.908, -2.846], [0.0, 3.632, -2.846], [1.573, 6.356, -2.846], [-4.718, 2.724, -2.178], [-3.145, 5.448, -2.178], [-1.573, 2.724, -2.178], [0.0, 5.448, -2.178], [0.0, 0.0, -2.178], [1.573, 2.724, -2.178], [3.145, 5.448, -2.178], [-4.718, 2.724, -0.286], [-3.145, 5.448, -0.286], [-1.573, 2.724, -0.286], [0.0, 5.448, -0.286], [0.0, 0.0, -0.286], [1.573, 2.724, -0.286], [3.145, 5.448, -0.286], [-6.291, 3.632, 0.286], [3.145, 3.632, 0.286], [-3.145, 3.632, 0.286], [-1.573, 6.356, 0.286], [-1.573, 0.908, 0.286], [0.0, 3.632, 0.286], [1.573, 6.356, 0.286], [-6.291, 3.632, 2.252], [3.145, 3.632, 2.252], [-3.145, 3.632, 2.252], [-1.573, 6.356, 2.252], [-1.573, 0.908, 2.252], [0.0, 3.632, 2.252], [1.573, 6.356, 2.252], [-4.718, 2.724, 2.919], [-3.145, 5.448, 2.919], [-1.573, 2.724, 2.919], [0.0, 5.448, 2.919], [0.0, 0.0, 2.919], [1.573, 2.724, 2.919], [3.145, 5.448, 2.919], [-4.716, 2.724, 4.803], [-3.142, 5.448, 4.805], [-1.57, 2.727, 4.807], [0.0, 5.446, 4.805], [0.002, -0.001, 4.808], [1.572, 2.725, 4.804], [3.144, 5.451, 4.806], [-6.286, 3.633, 5.39], [3.145, 3.632, 5.385], [-3.146, 3.631, 5.396], [-1.57, 6.352, 5.398], [-1.573, 0.911, 5.388], [0.002, 3.632, 5.404], [1.567, 6.357, 5.396], [3.148, 3.632, 7.326], [-6.275, 3.634, 7.333], [-1.574, 0.922, 7.333], [-3.149, 3.633, 7.346], [1.55, 6.356, 7.346], [-1.564, 6.344, 7.35], [0.002, 3.636, 7.361], [-7.857, 2.732, 7.991], [3.137, 5.45, 7.996], [-3.154, 5.452, 8.025], [1.586, 2.721, 8.036], [-1.578, 2.733, 8.038], [-4.716, 2.721, 8.046], [-0.001, 5.44, 8.072], [-1.563, 8.14, 9.841], [3.089, 5.48, 9.847], [1.569, 2.731, 9.9], [-3.124, 5.452, 9.896], [-1.58, 2.78, 9.917], [-4.677, 2.697, 9.926], [-0.015, 5.42, 9.98], [-1.585, 0.915, 10.405], [-6.271, 3.615, 10.503], [-1.591, 6.376, 10.498], [3.156, 3.668, 10.506], [1.566, 6.348, 10.559], [0.022, 3.571, 10.551], [-3.158, 3.669, 10.554], [-1.576, 0.704, 12.148], [3.321, 3.976, 12.289], [-6.311, 3.397, 12.299], [-1.68, 6.648, 12.626], [0.105, 3.184, 12.678], [-3.267, 3.771, 12.686], [1.439, 6.16, 12.716], [-1.868, 2.202, 12.957], [-0.348, 5.144, 13.114], [-5.823, 3.159, 14.944], [3.22, 3.79, 14.968], [-1.921, 1.749, 15.016], [-0.668, 5.146, 15.137], [0.665, 2.776, 15.613], [-3.275, 4.144, 15.579], [1.86, 6.2, 15.594], [-2.085, 7.52, 15.529], [0.072, 1.056, 17.152], [-3.864, 2.443, 17.181], [1.267, 4.479, 17.192], [-2.68, 5.85, 17.175], [-1.306, 3.445, 17.779], [-5.235, 4.819, 17.743], [-0.116, 6.878, 17.757], [3.813, 5.494, 17.756], [0.075, 1.062, 19.926], [-3.856, 2.431, 19.92], [1.25, 4.452, 19.924], [-2.679, 5.84, 19.924], [-1.302, 3.432, 20.513], [-5.226, 4.827, 20.508], [-0.127, 6.842, 20.484], [3.802, 5.488, 20.521], [-1.892, 1.728, 22.146], [-5.827, 3.097, 22.056], [-0.728, 5.129, 22.097], [3.219, 3.834, 22.167]]}, "structure_relaxed_in_r2scan": {"lattice_angstrom": [[6.291, 5.448, 0.0], [-7.864, 2.724, 0.0], [1.16, 2.347, 36.028]], "species": ["Sc", "Sc", "Sc", "Sc", "N", "N", "Sc", "Sc", "Sc", "N", "Si", "Si", "Sc", "N", "Sc", "N", "N", "N", "N", "Ga", "Ga", "Ga", "Ga", "N", "N", "N", "N", "N", "N", "Ga", "Ga", "Ga", "Al", "Al", "Al", "Al", "Al", "Al", "Al", "N", "N", "N", "N", "N", "N", "N", "Ga", "Ga", "Ga", "Ga", "Ga", "Ga", "Ga", "N", "N", "N", "N", "N", "N", "N", "Al", "Al", "Al", "Al", "Al", "Al", "Al", "N", "N", "N", "N", "N", "N", "N", "Ga", "Ga", "Ga", "Ga", "Ga", "Ga", "Ga", "N", "N", "N", "N", "N", "N", "N", "Al", "Al", "Al", "Al", "Al", "Al", "Al", "N", "N", "N", "N", "N", "N", "N", "Ga", "Ga", "Ga", "Ga", "Ga", "Ga", "Ga", "N", "N", "N", "N", "N", "N", "N", "Al", "Al", "Al", "Al", "Al", "Al", "Al", "N", "N", "N", "N", "N", "N", "N", "Si", "Si", "Si", "Sc", "Sc", "Sc", "Sc", "N", "N", "Sc", "Sc", "Sc", "Sc", "Si", "Si", "Si", "Si", "Si", "Si", "Si", "Si", "Sc", "Sc", "Sc", "Sc", "Sc", "Sc", "Sc", "Sc", "Si", "Si", "Si", "Si", "Si", "Si", "Si", "Si"], "cartesian_positions_angstrom": [[0.635, 3.814, -13.52], [5.84, 5.798, -13.453], [1.877, 7.232, -13.465], [-3.211, 5.192, -13.428], [1.748, 6.715, -11.508], [0.314, 3.78, -11.326], [-0.157, 5.816, -11.279], [3.193, 5.321, -11.05], [1.811, 2.405, -11.107], [-2.856, 3.835, -9.822], [-3.07, 5.437, -10.558], [-1.717, 8.242, -10.572], [-1.524, 2.809, -11.144], [-1.557, 0.937, -9.941], [-4.59, 2.604, -10.054], [-6.51, 3.466, -9.879], [3.27, 3.422, -9.957], [-1.742, 6.518, -9.913], [-1.574, 2.684, -7.239], [-1.614, 0.891, -8.006], [3.174, 3.617, -8.025], [-6.358, 3.621, -7.942], [-1.586, 6.396, -7.973], [-4.697, 2.756, -7.374], [-0.03, 5.47, -7.264], [1.595, 2.72, -7.296], [3.144, 5.406, -7.283], [6.253, 5.46, -7.254], [-3.13, 5.489, -7.245], [-0.005, 3.635, -7.57], [-3.063, 3.703, -7.896], [1.58, 6.243, -8.121], [-4.713, 2.721, -5.448], [-3.141, 5.462, -5.373], [-1.594, 2.699, -5.338], [-0.001, 5.485, -5.357], [-0.015, 0.004, -5.379], [1.606, 2.708, -5.366], [3.138, 5.438, -5.403], [-6.285, 3.622, -4.824], [3.147, 3.63, -4.798], [-3.152, 3.634, -4.817], [-1.573, 6.365, -4.794], [-1.585, 0.898, -4.794], [0.007, 3.631, -4.84], [1.578, 6.367, -4.82], [-6.291, 3.632, -2.846], [3.145, 3.632, -2.846], [-3.145, 3.632, -2.846], [-1.573, 6.356, -2.846], [-1.573, 0.908, -2.846], [0.0, 3.632, -2.846], [1.573, 6.356, -2.846], [-4.718, 2.724, -2.178], [-3.145, 5.448, -2.178], [-1.573, 2.724, -2.178], [0.0, 5.448, -2.178], [0.0, 0.0, -2.178], [1.573, 2.724, -2.178], [3.145, 5.448, -2.178], [-4.718, 2.724, -0.286], [-3.145, 5.448, -0.286], [-1.573, 2.724, -0.286], [0.0, 5.448, -0.286], [0.0, 0.0, -0.286], [1.573, 2.724, -0.286], [3.145, 5.448, -0.286], [-6.291, 3.632, 0.286], [3.145, 3.632, 0.286], [-3.145, 3.632, 0.286], [-1.573, 6.356, 0.286], [-1.573, 0.908, 0.286], [0.0, 3.632, 0.286], [1.573, 6.356, 0.286], [-6.291, 3.632, 2.252], [3.145, 3.632, 2.252], [-3.145, 3.632, 2.252], [-1.573, 6.356, 2.252], [-1.573, 0.908, 2.252], [0.0, 3.632, 2.252], [1.573, 6.356, 2.252], [-4.718, 2.724, 2.919], [-3.145, 5.448, 2.919], [-1.573, 2.724, 2.919], [0.0, 5.448, 2.919], [0.0, 0.0, 2.919], [1.573, 2.724, 2.919], [3.145, 5.448, 2.919], [-4.718, 2.724, 4.814], [-3.145, 5.449, 4.816], [-1.573, 2.726, 4.818], [-0.003, 5.447, 4.816], [-0.002, -0.001, 4.819], [1.57, 2.725, 4.814], [3.142, 5.451, 4.818], [-6.289, 3.633, 5.381], [3.143, 3.632, 5.376], [-3.148, 3.633, 5.383], [-1.572, 6.354, 5.388], [-1.575, 0.911, 5.382], [-0.0, 3.633, 5.39], [1.565, 6.358, 5.385], [3.144, 3.632, 7.335], [-6.281, 3.629, 7.343], [-1.578, 0.92, 7.349], [-3.152, 3.636, 7.35], [1.548, 6.356, 7.352], [-1.568, 6.35, 7.361], [-0.0, 3.636, 7.363], [-7.861, 2.732, 7.984], [3.13, 5.45, 7.976], [-3.154, 5.453, 8.002], [1.581, 2.718, 8.006], [-1.58, 2.736, 8.007], [-4.715, 2.72, 8.02], [-0.006, 5.44, 8.044], [-1.573, 8.153, 9.868], [3.08, 5.479, 9.855], [1.564, 2.723, 9.895], [-3.131, 5.461, 9.9], [-1.583, 2.775, 9.912], [-4.684, 2.701, 9.928], [-0.024, 5.419, 9.983], [-1.606, 0.926, 10.353], [-6.274, 3.616, 10.463], [-1.593, 6.378, 10.473], [3.142, 3.66, 10.448], [1.551, 6.349, 10.522], [0.019, 3.572, 10.512], [-3.156, 3.672, 10.513], [-1.57, 0.677, 12.117], [3.284, 4.002, 12.247], [-6.19, 3.41, 12.298], [-1.661, 6.686, 12.624], [0.131, 3.192, 12.676], [-3.199, 3.776, 12.654], [1.48, 6.16, 12.686], [-1.853, 2.197, 12.922], [-0.378, 5.141, 13.088], [-5.799, 3.144, 14.892], [3.235, 3.753, 14.939], [-1.88, 1.757, 15.002], [-0.639, 5.133, 15.124], [0.694, 2.763, 15.546], [-3.251, 4.138, 15.532], [1.89, 6.174, 15.539], [-2.077, 7.514, 15.51], [0.099, 1.055, 17.12], [-3.837, 2.434, 17.14], [1.29, 4.458, 17.166], [-2.66, 5.834, 17.159], [-1.279, 3.436, 17.717], [-5.209, 4.814, 17.68], [-0.091, 6.87, 17.691], [3.837, 5.482, 17.688], [0.086, 1.045, 19.906], [-3.838, 2.425, 19.889], [1.262, 4.442, 19.903], [-2.661, 5.835, 19.914], [-1.281, 3.424, 20.459], [-5.211, 4.81, 20.46], [-0.116, 6.835, 20.432], [3.82, 5.481, 20.452], [-1.863, 1.722, 22.105], [-5.815, 3.092, 22.04], [-0.712, 5.122, 22.084], [3.245, 3.816, 22.128]]}}, {"contact_face": "(021)", "contact_strains_percent": [-1.4, -5.6], "area_angstrom2": 68.5, "formula": "Al39Ga32N80Sc31Si26", "electron_barrier_eV": 1.23, "hole_barrier_eV": 2.96, "interface_energy_J_per_m2": -0.7, "rough_electron_barrier_at_the_opposite_face_eV": 1.37, "k_mesh": [4, 4, 1], "largest_force_eV_per_angstrom": 0.037, "relaxation_settled": true, "thickest_mixed_layer_angstrom": 0.8, "contact_atoms": 57, "contact_atoms_over_3.6_angstrom_from_the_semiconductors": 33, "structure_from_the_learned_potential": {"lattice_angstrom": [[-3.145, 5.448, 0.0], [-7.864, -8.172, 0.0], [-0.779, -4.818, 38.418]], "species": ["Si", "Si", "Si", "Si", "Si", "Si", "Sc", "Sc", "N", "Sc", "Sc", "Sc", "Si", "Si", "N", "N", "Sc", "N", "N", "N", "N", "N", "Al", "Al", "Al", "Al", "Al", "Al", "Al", "N", "N", "N", "N", "N", "N", "N", "N", "Al", "Ga", "Ga", "Ga", "Ga", "Ga", "Ga", "Ga", "N", "N", "N", "N", "N", "N", "N", "N", "Ga", "Al", "Al", "Al", "Al", "Al", "Al", "Al", "Al", "N", "N", "N", "N", "N", "N", "N", "N", "Ga", "Ga", "Ga", "Ga", "Ga", "Ga", "Ga", "Ga", "N", "N", "N", "N", "N", "N", "N", "N", "Al", "Al", "Al", "Al", "Al", "Al", "Al", "Al", "N", "N", "N", "N", "N", "N", "N", "N", "Ga", "Ga", "Ga", "Ga", "Ga", "Ga", "Ga", "Ga", "N", "N", "N", "N", "N", "N", "N", "N", "Al", "Al", "Al", "Al", "Al", "Al", "Al", "Al", "N", "N", "N", "N", "N", "N", "N", "N", "Ga", "Ga", "Ga", "Ga", "Ga", "Ga", "Ga", "Ga", "N", "N", "N", "N", "N", "N", "N", "N", "Al", "Al", "Al", "Al", "Al", "Al", "Sc", "Al", "N", "N", "N", "N", "N", "N", "N", "N", "Sc", "Sc", "Sc", "Sc", "Sc", "Sc", "Si", "Si", "Si", "Si", "Si", "Si", "Sc", "Sc", "Sc", "Sc", "Sc", "Sc", "Si", "Si", "Si", "Si", "Si", "Si", "Sc", "Sc", "Sc", "Sc", "Sc", "Sc", "Si", "Si", "Si", "Si", "Si", "Si", "Sc", "Sc", "Sc", "Sc", "Sc", "Sc"], "cartesian_positions_angstrom": [[-10.304, -3.138, -15.681], [-7.659, -0.559, -15.676], [-5.054, 2.163, -15.569], [-3.378, 0.572, -15.135], [-5.986, -2.132, -15.1], [-8.484, -4.588, -15.092], [-1.163, 1.088, -13.668], [-3.196, -1.849, -13.595], [-2.998, 0.186, -13.395], [-9.187, -1.889, -13.431], [-3.085, 3.561, -13.36], [-4.75, -4.503, -13.326], [-7.857, -4.541, -12.841], [-6.244, -1.906, -12.832], [-10.832, -2.733, -12.512], [-6.393, -5.398, -12.455], [-4.68, 0.854, -12.494], [-4.795, 2.848, -12.379], [-6.457, -0.252, -12.314], [-4.756, -2.618, -12.304], [-9.262, -5.404, -12.312], [-7.656, -2.856, -12.281], [-7.819, -8.167, -10.616], [-4.728, 2.846, -10.506], [-6.297, -5.463, -10.506], [-1.557, 2.708, -10.463], [-4.708, -2.726, -10.431], [-6.388, -0.074, -10.406], [-7.847, -2.76, -10.378], [-4.729, 0.909, -10.109], [-3.132, 3.649, -9.934], [-9.421, -1.82, -9.938], [-1.522, 0.894, -9.912], [-4.742, -4.545, -9.893], [-7.851, -4.571, -9.869], [-3.153, -1.836, -9.834], [-6.282, -1.844, -9.829], [-3.12, 0.001, -9.787], [-3.124, 3.65, -7.962], [-9.426, -1.82, -7.945], [-4.763, -4.557, -7.913], [-7.851, -4.541, -7.905], [-1.459, 0.958, -7.898], [-6.294, -1.834, -7.878], [-3.161, -1.901, -7.85], [-3.146, 0.017, -7.488], [-6.31, 0.002, -7.286], [-9.438, -5.43, -7.274], [-7.869, -2.727, -7.268], [-4.691, 2.734, -7.28], [-10.979, -2.737, -7.265], [-6.3, -5.471, -7.262], [-4.734, -2.752, -7.244], [-4.792, 0.948, -7.867], [-7.869, -2.728, -5.363], [-6.3, -0.004, -5.362], [-4.701, 2.732, -5.361], [-6.293, -5.457, -5.359], [-4.726, -2.734, -5.347], [-3.139, 0.007, -5.412], [-9.433, -5.441, -5.368], [0.014, -0.004, -5.362], [-9.436, -1.82, -4.809], [-4.717, -4.546, -4.812], [-3.141, -1.804, -4.856], [-7.863, -4.544, -4.816], [-6.293, -1.815, -4.82], [-4.71, 0.903, -4.857], [-3.142, 3.631, -4.815], [-1.58, 0.901, -4.852], [-9.436, -1.816, -2.846], [-4.718, -4.54, -2.846], [-3.145, -1.816, -2.846], [-7.864, -4.54, -2.846], [-6.291, -1.816, -2.846], [-4.718, 0.908, -2.846], [-3.145, 3.632, -2.846], [-1.573, 0.908, -2.846], [-7.864, -2.724, -2.178], [-6.291, 0.0, -2.178], [-4.718, 2.724, -2.178], [-6.291, -5.448, -2.178], [-4.718, -2.724, -2.178], [-3.145, 0.0, -2.178], [-9.436, -5.448, -2.178], [0.0, 0.0, -2.178], [-7.864, -2.724, -0.286], [-6.291, 0.0, -0.286], [-4.718, 2.724, -0.286], [-6.291, -5.448, -0.286], [-4.718, -2.724, -0.286], [-3.145, 0.0, -0.286], [-9.436, -5.448, -0.286], [0.0, 0.0, -0.286], [-9.436, -1.816, 0.286], [-4.718, -4.54, 0.286], [-3.145, -1.816, 0.286], [-7.864, -4.54, 0.286], [-6.291, -1.816, 0.286], [-4.718, 0.908, 0.286], [-3.145, 3.632, 0.286], [-1.573, 0.908, 0.286], [-9.436, -1.816, 2.252], [-4.718, -4.54, 2.252], [-3.145, -1.816, 2.252], [-7.864, -4.54, 2.252], [-6.291, -1.816, 2.252], [-4.718, 0.908, 2.252], [-3.145, 3.632, 2.252], [-1.573, 0.908, 2.252], [-7.864, -2.724, 2.919], [-6.291, 0.0, 2.919], [-4.718, 2.724, 2.919], [-6.291, -5.448, 2.919], [-4.718, -2.724, 2.919], [-3.145, 0.0, 2.919], [-9.436, -5.448, 2.919], [0.0, 0.0, 2.919], [-7.861, -2.727, 4.799], [-6.289, -0.004, 4.799], [-4.718, 2.726, 4.797], [-6.291, -5.448, 4.815], [-4.722, -2.72, 4.801], [-3.142, 0.006, 4.8], [-9.434, -5.446, 4.798], [0.004, -0.002, 4.797], [-9.43, -1.828, 5.399], [-4.708, -4.536, 5.387], [-3.148, -1.813, 5.376], [-7.873, -4.535, 5.409], [-6.3, -1.82, 5.423], [-4.723, 0.909, 5.385], [-3.143, 3.632, 5.395], [-1.563, 0.911, 5.394], [-3.144, -1.802, 7.308], [-4.693, -4.532, 7.321], [-4.731, 0.92, 7.325], [-9.42, -1.84, 7.337], [-3.138, 3.634, 7.335], [-1.557, 0.913, 7.335], [-7.889, -4.54, 7.357], [-6.314, -1.82, 7.381], [-6.281, -5.449, 7.926], [-3.149, 0.014, 7.968], [-4.721, 2.744, 7.998], [-4.713, -2.717, 8.024], [-10.99, -2.721, 8.052], [-1.592, 2.713, 8.067], [-6.29, -0.0, 8.069], [-7.876, -2.742, 8.139], [-3.162, 0.058, 9.814], [-4.722, 2.783, 9.859], [-4.641, -2.625, 9.87], [-3.172, 5.419, 9.919], [-6.198, 0.046, 9.953], [-1.673, 2.631, 9.951], [-6.224, -5.436, 9.949], [-7.88, -2.82, 10.045], [-4.658, 0.987, 10.485], [-3.103, -1.726, 10.516], [-1.575, 0.826, 10.554], [-6.283, -1.842, 10.621], [-3.191, 3.649, 10.628], [-4.533, -4.424, 10.671], [-8.047, -4.631, 10.714], [-9.456, -1.961, 10.856], [-2.141, -0.675, 12.254], [-9.77, -3.837, 12.326], [-7.665, -6.172, 12.331], [-4.949, -3.347, 12.476], [-7.298, -1.157, 12.49], [-4.618, 1.503, 12.562], [-2.177, 1.877, 13.703], [-4.8, -0.852, 13.722], [-7.434, -3.556, 13.749], [-0.463, 0.234, 14.22], [-5.785, -5.198, 14.22], [-3.08, -2.431, 14.257], [-6.432, 0.56, 15.394], [-3.777, 3.269, 15.434], [-9.032, -2.165, 15.435], [-3.06, 0.108, 15.614], [-8.315, -5.357, 15.614], [-5.69, -2.614, 15.64], [-5.842, -5.063, 16.737], [-0.595, 0.372, 16.734], [-3.22, -2.345, 16.744], [-7.296, -1.189, 17.325], [-9.906, -3.924, 17.321], [-4.689, 1.512, 17.327], [-7.425, -3.632, 18.457], [-2.216, 1.8, 18.443], [-4.834, -0.937, 18.471], [-4.131, -4.092, 18.645], [-6.748, -6.796, 18.612], [-1.508, -1.363, 18.624], [-7.42, -1.105, 19.772], [-10.037, -3.786, 19.736], [-4.819, 1.646, 19.774], [-5.706, -2.682, 20.417], [-8.364, -5.357, 20.317], [-3.124, 0.063, 20.342], [-5.909, -5.153, 21.452], [-0.651, 0.381, 21.347], [-3.211, -2.364, 21.574], [-5.694, -0.147, 21.633], [-8.306, -2.86, 21.673], [-3.083, 2.66, 21.619]]}, "structure_relaxed_in_r2scan": {"lattice_angstrom": [[-3.145, 5.448, 0.0], [-7.864, -8.172, 0.0], [-0.905, -5.02, 38.528]], "species": ["Si", "Si", "Si", "Si", "Si", "Si", "Sc", "Sc", "N", "Sc", "Sc", "Sc", "Si", "Si", "N", "N", "Sc", "N", "N", "N", "N", "N", "Al", "Al", "Al", "Al", "Al", "Al", "Al", "N", "N", "N", "N", "N", "N", "N", "N", "Al", "Ga", "Ga", "Ga", "Ga", "Ga", "Ga", "Ga", "N", "N", "N", "N", "N", "N", "N", "N", "Ga", "Al", "Al", "Al", "Al", "Al", "Al", "Al", "Al", "N", "N", "N", "N", "N", "N", "N", "N", "Ga", "Ga", "Ga", "Ga", "Ga", "Ga", "Ga", "Ga", "N", "N", "N", "N", "N", "N", "N", "N", "Al", "Al", "Al", "Al", "Al", "Al", "Al", "Al", "N", "N", "N", "N", "N", "N", "N", "N", "Ga", "Ga", "Ga", "Ga", "Ga", "Ga", "Ga", "Ga", "N", "N", "N", "N", "N", "N", "N", "N", "Al", "Al", "Al", "Al", "Al", "Al", "Al", "Al", "N", "N", "N", "N", "N", "N", "N", "N", "Ga", "Ga", "Ga", "Ga", "Ga", "Ga", "Ga", "Ga", "N", "N", "N", "N", "N", "N", "N", "N", "Al", "Al", "Al", "Al", "Al", "Al", "Sc", "Al", "N", "N", "N", "N", "N", "N", "N", "N", "Sc", "Sc", "Sc", "Sc", "Sc", "Sc", "Si", "Si", "Si", "Si", "Si", "Si", "Sc", "Sc", "Sc", "Sc", "Sc", "Sc", "Si", "Si", "Si", "Si", "Si", "Si", "Sc", "Sc", "Sc", "Sc", "Sc", "Sc", "Si", "Si", "Si", "Si", "Si", "Si", "Sc", "Sc", "Sc", "Sc", "Sc", "Sc"], "cartesian_positions_angstrom": [[-10.13, -3.074, -15.736], [-7.544, -0.443, -15.685], [-4.882, 2.384, -15.684], [-3.149, 0.842, -15.264], [-5.846, -2.016, -15.103], [-8.393, -4.564, -15.119], [-1.491, 0.977, -13.194], [-3.191, -1.722, -13.435], [-3.104, 0.012, -12.334], [-9.3, -1.844, -13.4], [-3.093, 3.588, -13.407], [-4.81, -4.469, -13.298], [-7.894, -4.505, -12.859], [-6.262, -1.872, -12.849], [-10.864, -2.738, -12.454], [-6.446, -5.373, -12.426], [-4.774, 0.837, -13.156], [-4.776, 2.751, -12.451], [-6.482, -0.217, -12.334], [-4.81, -2.643, -12.29], [-9.3, -5.313, -12.267], [-7.695, -2.813, -12.302], [-7.836, -8.185, -10.561], [-4.732, 2.744, -10.559], [-6.305, -5.444, -10.495], [-1.574, 2.732, -10.423], [-4.707, -2.714, -10.425], [-6.327, -0.022, -10.45], [-7.848, -2.73, -10.395], [-4.737, 0.91, -9.952], [-3.16, 3.634, -9.919], [-9.428, -1.811, -9.922], [-1.55, 0.898, -9.924], [-4.738, -4.543, -9.896], [-7.855, -4.541, -9.856], [-3.138, -1.817, -9.886], [-6.288, -1.819, -9.843], [-3.136, -0.01, -10.489], [-3.156, 3.634, -7.959], [-9.442, -1.815, -7.946], [-4.724, -4.542, -7.931], [-7.859, -4.543, -7.908], [-1.564, 0.9, -7.959], [-6.286, -1.813, -7.899], [-3.136, -1.817, -7.94], [-3.148, 0.006, -7.289], [-6.286, 0.012, -7.274], [-9.445, -5.453, -7.286], [-7.87, -2.72, -7.266], [-4.714, 2.72, -7.276], [-11.007, -2.727, -7.28], [-6.287, -5.455, -7.263], [-4.711, -2.727, -7.266], [-4.719, 0.917, -7.97], [-7.868, -2.723, -5.375], [-6.288, 0.005, -5.381], [-4.716, 2.722, -5.385], [-6.29, -5.452, -5.374], [-4.715, -2.725, -5.376], [-3.146, 0.003, -5.391], [-9.441, -5.451, -5.389], [-0.001, -0.002, -5.385], [-9.44, -1.818, -4.801], [-4.718, -4.541, -4.802], [-3.144, -1.814, -4.808], [-7.867, -4.542, -4.807], [-6.292, -1.815, -4.807], [-4.717, 0.908, -4.805], [-3.146, 3.631, -4.807], [-1.574, 0.907, -4.809], [-9.436, -1.816, -2.846], [-4.718, -4.54, -2.846], [-3.145, -1.816, -2.846], [-7.864, -4.54, -2.846], [-6.291, -1.816, -2.846], [-4.718, 0.908, -2.846], [-3.145, 3.632, -2.846], [-1.573, 0.908, -2.846], [-7.864, -2.724, -2.178], [-6.291, 0.0, -2.178], [-4.718, 2.724, -2.178], [-6.291, -5.448, -2.178], [-4.718, -2.724, -2.178], [-3.145, 0.0, -2.178], [-9.436, -5.448, -2.178], [0.0, 0.0, -2.178], [-7.864, -2.724, -0.286], [-6.291, 0.0, -0.286], [-4.718, 2.724, -0.286], [-6.291, -5.448, -0.286], [-4.718, -2.724, -0.286], [-3.145, 0.0, -0.286], [-9.436, -5.448, -0.286], [0.0, 0.0, -0.286], [-9.436, -1.816, 0.286], [-4.718, -4.54, 0.286], [-3.145, -1.816, 0.286], [-7.864, -4.54, 0.286], [-6.291, -1.816, 0.286], [-4.718, 0.908, 0.286], [-3.145, 3.632, 0.286], [-1.573, 0.908, 0.286], [-9.436, -1.816, 2.252], [-4.718, -4.54, 2.252], [-3.145, -1.816, 2.252], [-7.864, -4.54, 2.252], [-6.291, -1.816, 2.252], [-4.718, 0.908, 2.252], [-3.145, 3.632, 2.252], [-1.573, 0.908, 2.252], [-7.864, -2.724, 2.919], [-6.291, 0.0, 2.919], [-4.718, 2.724, 2.919], [-6.291, -5.448, 2.919], [-4.718, -2.724, 2.919], [-3.145, 0.0, 2.919], [-9.436, -5.448, 2.919], [0.0, 0.0, 2.919], [-7.862, -2.728, 4.81], [-6.293, -0.004, 4.811], [-4.722, 2.726, 4.808], [-6.291, -5.448, 4.827], [-4.724, -2.72, 4.813], [-3.146, 0.005, 4.812], [-9.435, -5.447, 4.81], [0.003, -0.002, 4.807], [-9.431, -1.828, 5.387], [-4.711, -4.535, 5.382], [-3.15, -1.813, 5.371], [-7.872, -4.537, 5.398], [-6.301, -1.818, 5.413], [-4.726, 0.91, 5.377], [-3.146, 3.632, 5.384], [-1.564, 0.909, 5.383], [-3.148, -1.801, 7.323], [-4.698, -4.53, 7.34], [-4.732, 0.922, 7.334], [-9.42, -1.84, 7.345], [-3.139, 3.634, 7.342], [-1.554, 0.908, 7.342], [-7.884, -4.546, 7.367], [-6.314, -1.82, 7.393], [-6.281, -5.454, 7.922], [-3.15, 0.019, 7.946], [-4.723, 2.745, 7.978], [-4.715, -2.712, 8.006], [-10.988, -2.724, 8.031], [-1.592, 2.71, 8.032], [-6.288, 0.002, 8.044], [-7.877, -2.746, 8.109], [-3.157, 0.059, 9.818], [-4.729, 2.781, 9.869], [-4.648, -2.621, 9.883], [-3.172, 5.408, 9.932], [-6.206, 0.044, 9.96], [-1.666, 2.628, 9.938], [-6.215, -5.454, 9.984], [-7.884, -2.83, 10.043], [-4.662, 0.984, 10.459], [-3.105, -1.714, 10.471], [-1.571, 0.829, 10.503], [-6.301, -1.838, 10.564], [-3.186, 3.632, 10.577], [-4.541, -4.414, 10.618], [-8.036, -4.646, 10.654], [-9.456, -1.977, 10.823], [-2.18, -0.712, 12.29], [-9.793, -3.862, 12.333], [-7.708, -6.181, 12.335], [-4.969, -3.419, 12.498], [-7.291, -1.222, 12.487], [-4.597, 1.452, 12.552], [-2.206, 1.843, 13.703], [-4.825, -0.918, 13.698], [-7.468, -3.619, 13.754], [-0.459, 0.199, 14.23], [-5.772, -5.258, 14.211], [-3.082, -2.483, 14.255], [-6.453, 0.524, 15.424], [-3.806, 3.246, 15.454], [-9.056, -2.201, 15.488], [-3.064, 0.045, 15.6], [-8.315, -5.419, 15.623], [-5.683, -2.694, 15.635], [-5.861, -5.129, 16.793], [-0.611, 0.319, 16.789], [-3.239, -2.394, 16.788], [-7.291, -1.242, 17.342], [-9.899, -3.976, 17.332], [-4.668, 1.471, 17.319], [-7.451, -3.674, 18.493], [-2.214, 1.772, 18.482], [-4.846, -0.955, 18.492], [-4.098, -4.166, 18.644], [-6.719, -6.892, 18.677], [-1.468, -1.454, 18.649], [-7.42, -1.145, 19.844], [-10.019, -3.875, 19.822], [-4.798, 1.578, 19.826], [-5.71, -2.717, 20.403], [-8.327, -5.435, 20.385], [-3.072, 0.007, 20.343], [-5.882, -5.178, 21.583], [-0.629, 0.293, 21.461], [-3.202, -2.405, 21.516], [-5.634, -0.198, 21.688], [-8.269, -2.937, 21.72], [-3.039, 2.537, 21.666]]}}], "notes_on_the_results": {"notes": ["in cell 2 one or more of the contact's atoms have at least four N neighbours, as in their nitride, which the mixed layer's thickness can miss; the barrier is that of this reacted interface", "in cells 1 and 2 the two interfaces together hold much more N than the semiconductor's formula gives, as the search could add and remove atoms; a real contact with less N to draw on could have another barrier", "a negative interface energy may mean that the two crystals gain by reacting, or may come from where a free chemical potential was put in its range. The barrier is that of the arrangements found, and another search could give a different one", "the search could add or remove atoms at the chemical potentials given, as if from a reservoir, and the interface energy includes what that gained; had the two crystals been their only source, with pure elements left over or the alloy's proportions shifted, the same cells would give 0.49 J/m², or less if those elements reacted in turn"]}, "run_times": ["structure search with the learned potential PET-MAD, 6 runs (113 to 208 atoms): 667 to 1,137 s each on 16 vCPUs (AMD EPYC).", "r²SCAN relaxation in our DFT code, 2 runs (167 to 208 atoms): 174 to 456 s each on 16 vCPUs (AMD EPYC, Intel Xeon).", "r²SCAN single point in our DFT code (167 atoms): 565 s on 16 vCPUs (AMD EPYC).", "r²SCAN single point in our DFT code (208 atoms): 244 s on 16 vCPUs (AMD EPYC)."]}